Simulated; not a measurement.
{"formula": "Pu2(CN2)3", "space_group": "C2/m", "property": "altermagnetism and spin splitting", "method": {"name": "r²SCAN", "program": "dft", "known_error": "Its classing of a given order agreed with a second analysis for all 137 antiferromagnets in our tests, so it is as sure as the calculated order and structure."}, "notes": ["These values belong to the calculated collinear order, which may well not be the real one, and another order would have others.", "The values leave out spin–orbit coupling.", "The remaining notes are on the crystal's structure and ground state.", "A partly filled 5f shell has several states in r²SCAN, and a calculation can end in one that is up to 0.1 eV per atom above the lowest, with another gap and another ranking of the magnetic orders.", "The moments on plutonium are the spins alone, without the orbital moment, which opposes the spin and is usually as large or larger. The real moments on plutonium, and their order, may be quite different, or they may vanish. With five 5f electrons plutonium's real moment is about 1 μB at most, and with six it is zero, so a larger spin here doesn't mean a larger real moment.", "r²SCAN puts the filled 5f levels of plutonium too high and the empty ones too low, so the real gap may be much wider than r²SCAN's.", "The ground state's two gaps alone don't show whether spin–orbit coupling has inverted the bands.", "r²SCAN can choose the wrong magnetic order, or give one to a crystal that really has none."], "caution": "The crystal's structure or ground state is in some doubt; see the notes after the results.", "structure": {"cell": {"a": 14.727, "b": 3.954, "c": 5.304, "beta": 96.78}, "sites": [["Pu", "4i", 0.1352, 0, 0.5759], ["C", "2a", 0, 0, 0], ["C", "4i", 0.3312, 0, 0.9059], ["N", "4i", 0.0112, 0, 0.2325], ["N", "4i", 0.3138, 0, 0.6714], ["N", "4i", 0.3449, 0, 0.1358]], "relaxed_in": "r²SCAN", "starting_structure": "a calculated one, made by putting other elements into a structure from the Materials Project or the Crystallography Open Database and relaxing it with the learned potential PET-OMat"}, "values": {"is_altermagnet": false, "largest_spin_moment_within_a_sphere_μB": 4.47}, "ground_state": {"method": "r²SCAN", "program": "dft", "energy_above_hull_meV_per_atom": 0, "magnetic_order": "antiferromagnetic", "kind_of_order_is_decided_in_this_method": false}, "notes_on_the_results": {"notes": ["In the calculated order, spins are parallel out to 3.96 Å, and opposed in all of the Pu–Pu pairs at 4.08 Å and in none at 5.30 Å. The real crystal's pattern can be another.", "It isn't an altermagnet, since a translation takes one spin's atoms to the other's, which makes the two spins' bands the same at every k-point. None of the orders that were searched is one.", "The remaining notes are on the crystal's structure and ground state.", "The magnetic order is undecided, since the lowest states are too close to rank with confidence.", "The gap depends on the order: in r²SCAN and on the same k-points, another state, with a net moment of 10.0 μB per formula unit, has a gap that is 0.07 eV narrower."]}}